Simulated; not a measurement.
{"formula": "V5O9", "space_group": "P-1", "property": "relaxed structure and ground state", "method": {"name": "r²SCAN", "program": "VASP 6.6.1", "in_general": "The crystal is relaxed with density functional theory in VASP, a plane-wave PAW code, using r²SCAN, a meta-GGA functional, with spin. DFT starts from a learned potential's guess (PET-MAD or PET-OMat) where that lies near the starting structure, and from the starting structure too where the guess goes far. A few collinear magnetic orders are tried wherever a moment survives, and the relaxation keeps the starting symmetry unless such an order lowers it. All this is at 0 K, for perfectly ordered crystals, without zero-point energy, spin–orbit coupling, a Hubbard U or long-range dispersion forces. VASP gives the energies, forces and stresses, and our own optimiser moves the atoms and the cell, with the stress corrected for the finite cutoff.", "caveats": ["The ground state's runs didn't search the filling of the open d or f shell, so a state of lower energy, perhaps with a gap, may have been missed."]}, "structure": {"cell": {"a": 5.484, "b": 6.985, "c": 8.366, "alpha": 69.44, "beta": 74.98, "gamma": 70.57}, "sites": [["V", "1a", 0, 0, 0], ["V", "1c", 0, 0.5, 0], ["V", "2i", 0.2769, 0.1787, 0.5765], ["V", "2i", 0.28, 0.677, 0.5785], ["V", "2i", 0.3423, 0.6661, 0.2016], ["V", "2i", 0.3502, 0.1569, 0.205], ["O", "2i", 0.0274, 0.6864, 0.7592], ["O", "2i", 0.0588, 0.705, 0.419], ["O", "2i", 0.0893, 0.6921, 0.0789], ["O", "2i", 0.258, 0.9654, 0.1393], ["O", "2i", 0.2854, 0.9917, 0.7999], ["O", "2i", 0.3121, 0.9693, 0.4599], ["O", "2i", 0.3752, 0.3479, 0.978], ["O", "2i", 0.4067, 0.3508, 0.3234], ["O", "2i", 0.42, 0.3655, 0.6338]], "relaxed_in": "r²SCAN", "starting_structure": "a measured one from the Crystallography Open Database", "before_relaxation": {"space_group": "P-1", "cell": {"a": 5.472, "b": 7.002, "c": 8.352, "alpha": 69.5, "beta": 75.09, "gamma": 71.01}, "sites": [["V", "1a", 0, 0, 0], ["V", "1c", 0, 0.5, 0], ["V", "2i", 0.2776, 0.1763, 0.5753], ["V", "2i", 0.2829, 0.6731, 0.5795], ["V", "2i", 0.3466, 0.6634, 0.203], ["V", "2i", 0.35, 0.1549, 0.208], ["O", "2i", 0.0272, 0.6879, 0.7593], ["O", "2i", 0.063, 0.7005, 0.4184], ["O", "2i", 0.085, 0.6939, 0.0793], ["O", "2i", 0.2566, 0.9657, 0.1373], ["O", "2i", 0.2822, 0.9892, 0.8004], ["O", "2i", 0.3109, 0.9667, 0.4596], ["O", "2i", 0.3743, 0.3509, 0.977], ["O", "2i", 0.4056, 0.3499, 0.3226], ["O", "2i", 0.4173, 0.3655, 0.6333]]}}, "values": {"volume_Å3_per_atom": 9.97, "density_g_per_cm3": 4.74, "formation_energy_eV_per_atom": -2.687, "cohesive_energy_eV_per_atom": 6.15, "band_gap_eV": 0.0, "magnetic_order": "ferromagnetic", "net_spin_moment_μB_per_formula_unit": 7.0, "largest_atomic_spin_moment_μB": 1.29}, "measured": ["Measured at an unlisted temperature: a = 5.472 Å, b = 7.002 Å, c = 8.352 Å, α = 69.50°, β = 75.09° and γ = 71.01° (Journal of Solid State Chemistry, 1991; COD 1008536). The relaxed volume is 0.1% smaller. In the measured cell, the relaxed fractional coordinates put every atom within 0.04 Å of its measured place."], "notes_on_the_results": {"notes": ["Relaxed V₅O₉: space group P-1, 28 atoms in the primitive cell, 9.97 Å³ per atom, 4.74 g/cm³", "Neighbours: V1, V2, V3, V4, V5 and V6 have 6 O at 1.74 to 2.13 Å [VO₆ octahedron, uneven bonds, angles 76 to 108°]. O1, O2, O3, O5 and O7 have 3 V at 1.74 to 2.10 Å. O4 has 3 V (1 at 1.86, 1 at 1.89 and 1 at 1.96 Å). O6 and O8 have 4 V at 1.96 to 2.13 Å. O9 has 4 V at 1.97 to 2.12 Å. The shortest V–V distance is 2.77 Å.", "Formation energy: −2.687 eV per atom, from bcc V (space group Im-3m) and O₂ molecules.", "Magnetism: ferromagnetic, with a net moment of 7.00 μB per formula unit (μ₀M = 0.584 T). The moments within atomic spheres, whose radii are about 0.4 of each atom's shortest bond and so grow with it, are V1 1.26, V2 1.29, V3 0.89, V4 1.09, V5 1.12, V6 1.20, O1 −0.11, O2 −0.08, O3 −0.08, O4 −0.10, O5 −0.06, O7 −0.09 μB.", "This is the lowest state found from 26 collinear starts. On the structure relaxed from parallel spins, rougher runs with fewer k-points give the states these energies in meV per V, by the share of pairs that are opposed: parallel, 0; all of V3–V4 at 2.77 Å, none of V3–V6 at 2.96 Å, none of V4–V5 at 3.00 Å, none of V2–V4 at 3.42 Å, none of V4–V6 at 3.48 Å and none of V2–V5 at 3.55 Å, +19.5; none of V3–V4 at 2.77 Å, all of V3–V6 at 2.96 Å, none of V4–V5 at 3.00 Å, none of V2–V4 at 3.42 Å, none of V4–V6 at 3.48 Å and none of V2–V5 at 3.55 Å, +29. With each relaxed and with the full k-points, the best other state lies 16.8 meV per V higher. The list leaves out further states, from +44 up.", "Band gap (r²SCAN): none, so it is a metal. The density of states at the Fermi level, averaged over about 0.1 eV, is 0.26 per eV per atom. Its spin polarisation is 100%, in favour of the majority spin. It is a half-metal: the minority spin has a gap of 3.32 eV, with the Fermi level 2.50 eV above the gap's lower edge."]}, "run_times": {"this_calculation": ["The learned potential PET-OMat, first guess at the structure, which DFT may not use (28 atoms): 11 s on 4 vCPUs (AMD EPYC).", "VASP, r²SCAN single point, 29 runs (light settings): from 8.4 min (28 atoms, 18 k-points, spin-polarised) to 2.3 h (56 atoms, 30 k-points, spin-polarised) on 16 vCPUs, summing to 16 h.", "VASP, r²SCAN single point, 4 runs (spin-polarised): from 31 min (28 atoms, 192 k-points) to 4.0 h (56 atoms, 96 k-points) on 32 vCPUs, summing to 8.8 h.", "The learned potential PET-OMat, finite-difference Hessian to precondition DFT's relaxation, 7 runs: from 19 s (28 atoms) to 28 s (56 atoms) on 4 vCPUs (AMD EPYC), summing to 2.7 min.", "VASP, r²SCAN relaxation, 7 runs (spin-polarised): from 75 min (28 atoms, 90 k-points, 8 steps) to 9.8 h (56 atoms, 48 k-points, 11 steps) on 32 vCPUs (AMD EPYC), summing to 32 h.", "VASP, r²SCAN single point with band energies (28 atoms, 192 k-points, bands at 386 k-points, spin-polarised): 1.7 h on 32 vCPUs (Intel Xeon).", "Together these used 1602 vCPU-hours."]}}